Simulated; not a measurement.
{"formula": "Sr5ZnIn4", "space_group": "P4/mmm", "property": "plasma frequency and Fermi velocity", "method": {"name": "r²SCAN", "program": "The DFT code and BoltzTraP2 26.3.1", "known_error": "In our tests on 28 metals, its plasma frequencies missed the measured ones by 13% in the median and were mostly too high, most of all in the magnets Fe and FeSn, at 1.7 and 2.6 times the measured."}, "notes": ["BoltzTraP2 interpolated the bands from 1143 irreducible k-points. The sums over the Fermi surface are at 300 K, without spin–orbit coupling. The plasma frequency is Drude's, unscreened. All electrons are taken to have one mean free path λ, which isn't calculated. Correlations that make electrons heavier are left out."], "values": {"plasma_frequency_eV": 4.83, "rms_fermi_velocity_1e5_m_per_s": 7.29, "resistivity_times_mean_free_path_1e-16_ohm_m2": 16.1, "lowest_plasma_frequency_eV": 4.07, "highest_plasma_frequency_eV": 5.17, "resistivity_times_mean_free_path_along_best_axis_1e-16_ohm_m2": 14.5, "resistivity_times_mean_free_path_along_worst_axis_1e-16_ohm_m2": 20.6}, "structure": {"cell": {"a": 4.019, "c": 20.211}, "sites": [["Sr", "1a", 0, 0, 0], ["Sr", "2g", 0, 0, 0.2026], ["Sr", "2g", 0, 0, 0.4055], ["Zn", "1d", 0.5, 0.5, 0.5], ["In", "2h", 0.5, 0.5, 0.101], ["In", "2h", 0.5, 0.5, 0.3039]], "relaxed_in": "r²SCAN", "starting_structure": "a calculated one from the Alexandria database"}, "ground_state": {"method": "r²SCAN", "program": "dft", "energy_above_hull_meV_per_atom": 34, "magnetic_order": "none"}, "notes_on_the_results": {"notes": ["The plasma frequency is 5.17 eV in the ab plane and 4.07 along c, with a root mean square of 4.83. On their own k-mesh, these sums have 0.55 states per eV and atom at the Fermi level.", "The resistivity times λ is 14.5 × 10⁻¹⁶ Ω m² in the ab plane and 20.6 along c, with a harmonic mean of 16.1."]}, "run_times": {"this_property": ["r²SCAN single point with band energies (10 atoms, 144 k-points, bands at 40 k-points): 19 s on 4 vCPUs (AMD EPYC).", "r²SCAN single point with band energies, 8 runs (10 atoms, 144 k-points): from 12 s (bands at 84 k-points) to 41 s (bands at 1,143 k-points) on 16 vCPUs (AMD EPYC), summing to 2.9 min.", "BoltzTraP2, band interpolation and Boltzmann transport, 5 runs (10 atoms, 10 bands): from 10 s (40 irreducible k-points) to 20 s (1,143 irreducible k-points) on 4 vCPUs (AMD EPYC), summing to 63 s.", "Together these used 51 vCPU-minutes."]}}